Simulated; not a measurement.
{"formula": "RbPu3Br8", "space_group": "Pm-3m", "property": "magnetic ground state among collinear orders", "method": {"name": "r²SCAN+rVV10", "program": "dft", "known_error": "On compounds of Ce, Yb and the actinides in our tests, it told rightly whether a magnet has a net moment or is an antiferromagnet in 29 of 41, and gave moments to 30 of 43 that have no magnetic order."}, "notes": ["The moments are spins alone, and a site's is that within a sphere whose radius is about 0.4 of its atom's shortest bond.", "The values with spin–orbit coupling rest on a further run, with no atom moved and the spins started along c. All the others leave it out. A small change in an actinide's spin doesn't show that the coupling matters little.", "The polarisation is averaged over about 0.1 eV.", "A partly filled 5f shell has several states in r²SCAN, and a calculation can end in one that is up to 0.1 eV per atom above the lowest, with another gap and another ranking of the magnetic orders. In our tests, r²SCAN's volumes for metals with moments on plutonium ran from 6% too small to 10% too large. In our tests, r²SCAN put plutonium's dihalides, Pu₂Cl₅ and Pu₂Br₅ 50 to 150 meV per atom below mixtures of the metal and the trihalide. That is doubtful, since a study of the phase diagram of Pu and PuCl₃ found no lower chloride (Los Alamos report LADC-5728).", "The moments on plutonium are the spins alone, without the orbital moment, which opposes the spin and is usually as large or larger. The real moments on plutonium, and their order, may be quite different, and in many such metals they vanish. With five 5f electrons plutonium's real moment is about 1 μB at most, and with six it is zero, so a larger spin here doesn't mean a larger real moment.", "Without a U, r²SCAN+rVV10 can turn an insulating oxide or halide with moments into a metal.", "r²SCAN+rVV10 can give a metal moments that are too large, or that the real one lacks, and can choose the wrong order."], "caution": "Some of these results are doubtful; see the notes after them.", "values": {"magnetic_order": "ferromagnetic", "kind_of_order_is_decided_in_this_method": false, "net_moment_μB_per_formula_unit": 17.0, "magnetisation_T": 0.51, "site_moments_μB": {"Pu": 5.42}, "spin_polarisation_at_fermi_level_percent": 100, "whole_band_gap_of_the_insulating_spin_eV": 4.46, "with_spin_orbit": {"sizes_of_spin_moments_μB": {"Pu": 5.27}, "net_spin_moment_μB_per_formula_unit": 16.61}, "without_it_on_the_same_k_points": {"sizes_of_spin_moments_μB": {"Pu": 5.42}, "net_spin_moment_μB_per_formula_unit": 17.0}, "list_of_orders": [{"order": "parallel spins", "energy_meV_per_magnetic_atom": 0}, {"order": "spins opposed in 1/3 of the Pu–Pu pairs at 5.15 Å and all at 7.31 Å", "energy_meV_per_magnetic_atom": 6.5}, {"order": "spins opposed in all of the Pu–Pu pairs at 5.15 Å and all at 7.31 Å", "energy_meV_per_magnetic_atom": 7.2}, {"order": "spins opposed in 1/3 of the Pu–Pu pairs at 5.15 Å and 2/3 at 7.31 Å", "energy_meV_per_magnetic_atom": 7.8}]}, "structure": {"cell": {"a": 7.311}, "sites": [["Rb", "1a", 0, 0, 0], ["Pu", "3c", 0, 0.5, 0.5], ["Br", "8g", 0.259, 0.259, 0.259]], "relaxed_in": "r²SCAN+rVV10", "starting_structure": "a calculated one from the Alexandria database"}, "ground_state": {"method": "r²SCAN+rVV10", "program": "dft", "energy_above_hull_meV_per_atom": 13}, "notes_on_the_results": {"notes": ["By their coarse meshes of k-points, the list's energies can be several meV off.", "The crystal's relaxation began in space group R-3m with 12 atoms in the primitive cell, and ended within 0.03 Å of the higher symmetry of space group Pm-3m.", "The crystal's strongest bonds, judged by their lengths, formed layers before its relaxation, and now form a three-dimensional network.", "The magnetic order is undecided, since the lowest states are too close to rank with confidence. One of them has opposed spins and no net moment, and the values are for another.", "This is the lowest state found from ten collinear starts. The list's distances and energies, per Pu, are from rougher runs with fewer k-points, on the structure relaxed from parallel spins. With the two compared states relaxed and with the full k-points, the best other state lies 2.9 meV per Pu higher. The list leaves out further states, from +9.5 up.", "The ground state's Fermi level lies about 0.1 eV below a gap of about 0.5 eV, with 1 hole between them for every 12 atoms. It is a half-metal, with its gap in the minority spin. DFT can miss strong correlation in the 5f bands of plutonium, so the real states at the Fermi level may be quite different."]}}